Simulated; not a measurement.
{"series": "O going under Ni(111)", "what_changes": "the coverage", "about": "These values are gathered from the members' own records, and the series may have further members that aren't given here. A pair of members is compared in the methods that have both. The methods disagree on it if two put it in opposite orders, each by more than any stated margin, and it's otherwise too close to tell if one is within that margin. Signs are counted likewise. A percentage is null where the mean size is within the margin. Agreement between methods doesn't show that they're right.", "quantities": [{"quantity": "the shallow state's energy over that on the face, in eV", "methods_and_checks": ["Plane-wave PAW DFT in VASP 6.6.1, with its usual datasets at 450 eV. rev-vdW-DF2 made the structures, from the proposals of the learned potential PET-MAD. RPBE, BEEF-vdW and r²SCAN+rVV10 are single points on those, with all lengths scaled to each one's own lattice. The face is an ideal one, in a small cell with no other defect, and energies are electronic unless they say otherwise. The shallow zone is the first 2 to 3 Å under the face, and the deep one the next as many. The values are for one atom going under, while any others stay on the face. Our check against measurements, mostly quoted ones, had only lone atoms in pure metals, with no halogen and only two on a lattice site. It added the interstitials' zero-point energies. For the deepest H's energy against the enthalpy of solution in the bulk, in 14 cases (H), rev-vdW-DF2 was off by a mean 0.11 eV (24% of their mean size), and by 21% in the changes between them, which met our mark. The first figure is 42% in RPBE, 52% in BEEF-vdW and 23% in r²SCAN+rVV10. For the face's state against the deepest, beside the enthalpy of segregation, in 15 cases (C, S, Si and H), rev-vdW-DF2 was off by a mean 0.29 eV (23% of their mean size), and by 56% in the changes between them, which missed our mark. The first figure is 25% in RPBE, 25% in BEEF-vdW and 30% in r²SCAN+rVV10. Those on a lattice site were off by 0.70 eV (50%) and 0.75 eV (79%), against measurements that we had marked beforehand as weak. For the barriers against measured ones, most of which are of diffusion in the bulk and were set beside the inner hop's, in 15 cases (C, H, N and O), rev-vdW-DF2 was off by a mean 0.24 eV (18% of their mean size), and by 34% in the changes between them, which missed our mark. The first figure is 17% in RPBE, 19% in BEEF-vdW and 19% in r²SCAN+rVV10."], "members": [{"member": "2.1 on each nm²", "rev-vdW-DF2": 2.35, "RPBE": 2.46, "BEEF-vdW": 2.34, "r²SCAN+rVV10": 2.55}, {"member": "4.2 on each nm²", "rev-vdW-DF2": 2.43, "RPBE": 2.52, "BEEF-vdW": 2.41, "r²SCAN+rVV10": 2.63}, {"member": "10.5 on each nm²", "note": "The shallow state has one of the film's atoms 1.2 Å off its site, so its energy includes that rearrangement. The top before the shallow state isn't on PET-MAD's lowest route, which gave none in DFT, so it may be too high. The search hadn't ended after 75 DFT calculations.", "rev-vdW-DF2": 0.59, "RPBE": 0.7, "BEEF-vdW": 0.43, "r²SCAN+rVV10": 0.41}], "agreement": {"margin": 0.05, "all methods": {"on_each_member's_sign": {"agree": 3, "disagree": 0}, "on_each_pair's_order": {"agree": 3, "disagree": 0}}, "RPBE against rev-vdW-DF2": {"on_each_member's_sign": {"agree": 3, "disagree": 0}, "on_each_pair's_order": {"agree": 3, "disagree": 0}, "mean_difference": 0.103, "mean_absolute_difference_as_percent_of_the_mean_size": 5.8, "mean_absolute_difference_in_changes_between_members_as_percent_of_their_mean_size": 1.1}, "BEEF-vdW against rev-vdW-DF2": {"on_each_member's_sign": {"agree": 3, "disagree": 0}, "on_each_pair's_order": {"agree": 3, "disagree": 0}, "mean_difference": -0.0633, "mean_absolute_difference_as_percent_of_the_mean_size": 3.5, "mean_absolute_difference_in_changes_between_members_as_percent_of_their_mean_size": 8.2}, "r²SCAN+rVV10 against rev-vdW-DF2": {"on_each_member's_sign": {"agree": 3, "disagree": 0}, "on_each_pair's_order": {"agree": 3, "disagree": 0}, "mean_difference": 0.0733, "mean_absolute_difference_as_percent_of_the_mean_size": 10.8, "mean_absolute_difference_in_changes_between_members_as_percent_of_their_mean_size": 20.7}}}, {"quantity": "the deep state's energy over that on the face, in eV", "methods_and_checks": ["Plane-wave PAW DFT in VASP 6.6.1, with its usual datasets at 450 eV. rev-vdW-DF2 made the structures, from the proposals of the learned potential PET-MAD. RPBE, BEEF-vdW and r²SCAN+rVV10 are single points on those, with all lengths scaled to each one's own lattice. The face is an ideal one, in a small cell with no other defect, and energies are electronic unless they say otherwise. The shallow zone is the first 2 to 3 Å under the face, and the deep one the next as many. The values are for one atom going under, while any others stay on the face. Our check against measurements, mostly quoted ones, had only lone atoms in pure metals, with no halogen and only two on a lattice site. It added the interstitials' zero-point energies. For the deepest H's energy against the enthalpy of solution in the bulk, in 14 cases (H), rev-vdW-DF2 was off by a mean 0.11 eV (24% of their mean size), and by 21% in the changes between them, which met our mark. The first figure is 42% in RPBE, 52% in BEEF-vdW and 23% in r²SCAN+rVV10. For the face's state against the deepest, beside the enthalpy of segregation, in 15 cases (C, S, Si and H), rev-vdW-DF2 was off by a mean 0.29 eV (23% of their mean size), and by 56% in the changes between them, which missed our mark. The first figure is 25% in RPBE, 25% in BEEF-vdW and 30% in r²SCAN+rVV10. Those on a lattice site were off by 0.70 eV (50%) and 0.75 eV (79%), against measurements that we had marked beforehand as weak. For the barriers against measured ones, most of which are of diffusion in the bulk and were set beside the inner hop's, in 15 cases (C, H, N and O), rev-vdW-DF2 was off by a mean 0.24 eV (18% of their mean size), and by 34% in the changes between them, which missed our mark. The first figure is 17% in RPBE, 19% in BEEF-vdW and 19% in r²SCAN+rVV10."], "members": [{"member": "2.1 on each nm²", "rev-vdW-DF2": 2.84, "RPBE": 2.91, "BEEF-vdW": 2.81, "r²SCAN+rVV10": 3.01}, {"member": "4.2 on each nm²", "rev-vdW-DF2": 2.69, "RPBE": 2.75, "BEEF-vdW": 2.65, "r²SCAN+rVV10": 2.88}, {"member": "10.5 on each nm²", "note": "The shallow state has one of the film's atoms 1.2 Å off its site, so its energy includes that rearrangement. The top before the shallow state isn't on PET-MAD's lowest route, which gave none in DFT, so it may be too high. The search hadn't ended after 75 DFT calculations.", "rev-vdW-DF2": 1.03, "RPBE": 1.11, "BEEF-vdW": 0.9, "r²SCAN+rVV10": 0.99}], "agreement": {"margin": 0.05, "all methods": {"on_each_member's_sign": {"agree": 3, "disagree": 0}, "on_each_pair's_order": {"agree": 3, "disagree": 0}}, "RPBE against rev-vdW-DF2": {"on_each_member's_sign": {"agree": 3, "disagree": 0}, "on_each_pair's_order": {"agree": 3, "disagree": 0}, "mean_difference": 0.07, "mean_absolute_difference_as_percent_of_the_mean_size": 3.2, "mean_absolute_difference_in_changes_between_members_as_percent_of_their_mean_size": 1.1}, "BEEF-vdW against rev-vdW-DF2": {"on_each_member's_sign": {"agree": 3, "disagree": 0}, "on_each_pair's_order": {"agree": 3, "disagree": 0}, "mean_difference": -0.0667, "mean_absolute_difference_as_percent_of_the_mean_size": 3.0, "mean_absolute_difference_in_changes_between_members_as_percent_of_their_mean_size": 5.5}, "r²SCAN+rVV10 against rev-vdW-DF2": {"on_each_member's_sign": {"agree": 3, "disagree": 0}, "on_each_pair's_order": {"agree": 3, "disagree": 0}, "mean_difference": 0.107, "mean_absolute_difference_as_percent_of_the_mean_size": 6.1, "mean_absolute_difference_in_changes_between_members_as_percent_of_their_mean_size": 12.7}}}, {"quantity": "the barrier from the shallow state to the deep state, in eV", "methods_and_checks": ["Plane-wave PAW DFT in VASP 6.6.1, with its usual datasets at 450 eV. rev-vdW-DF2 made the structures, from the proposals of the learned potential PET-MAD. RPBE, BEEF-vdW and r²SCAN+rVV10 are single points on those, with all lengths scaled to each one's own lattice. The face is an ideal one, in a small cell with no other defect, and energies are electronic unless they say otherwise. The shallow zone is the first 2 to 3 Å under the face, and the deep one the next as many. The values are for one atom going under, while any others stay on the face. Our check against measurements, mostly quoted ones, had only lone atoms in pure metals, with no halogen and only two on a lattice site. It added the interstitials' zero-point energies. For the deepest H's energy against the enthalpy of solution in the bulk, in 14 cases (H), rev-vdW-DF2 was off by a mean 0.11 eV (24% of their mean size), and by 21% in the changes between them, which met our mark. The first figure is 42% in RPBE, 52% in BEEF-vdW and 23% in r²SCAN+rVV10. For the face's state against the deepest, beside the enthalpy of segregation, in 15 cases (C, S, Si and H), rev-vdW-DF2 was off by a mean 0.29 eV (23% of their mean size), and by 56% in the changes between them, which missed our mark. The first figure is 25% in RPBE, 25% in BEEF-vdW and 30% in r²SCAN+rVV10. Those on a lattice site were off by 0.70 eV (50%) and 0.75 eV (79%), against measurements that we had marked beforehand as weak. For the barriers against measured ones, most of which are of diffusion in the bulk and were set beside the inner hop's, in 15 cases (C, H, N and O), rev-vdW-DF2 was off by a mean 0.24 eV (18% of their mean size), and by 34% in the changes between them, which missed our mark. The first figure is 17% in RPBE, 19% in BEEF-vdW and 19% in r²SCAN+rVV10."], "members": [{"member": "2.1 on each nm²", "rev-vdW-DF2": 1.74, "RPBE": 1.56, "BEEF-vdW": 1.62, "r²SCAN+rVV10": 1.65}, {"member": "10.5 on each nm²", "note": "The shallow state has one of the film's atoms 1.2 Å off its site, so its energy includes that rearrangement. The top before the shallow state isn't on PET-MAD's lowest route, which gave none in DFT, so it may be too high. The search hadn't ended after 75 DFT calculations.", "rev-vdW-DF2": 1.06, "RPBE": 0.97, "BEEF-vdW": 1.01, "r²SCAN+rVV10": 1.22}], "agreement": {"margin": 0.05, "all methods": {"on_each_member's_sign": {"agree": 2, "disagree": 0}, "on_each_pair's_order": {"agree": 1, "disagree": 0}}, "RPBE against rev-vdW-DF2": {"on_each_member's_sign": {"agree": 2, "disagree": 0}, "on_each_pair's_order": {"agree": 1, "disagree": 0}, "mean_difference": -0.135, "mean_absolute_difference_as_percent_of_the_mean_size": 9.6, "mean_absolute_difference_in_changes_between_members_as_percent_of_their_mean_size": 13.2}, "BEEF-vdW against rev-vdW-DF2": {"on_each_member's_sign": {"agree": 2, "disagree": 0}, "on_each_pair's_order": {"agree": 1, "disagree": 0}, "mean_difference": -0.085, "mean_absolute_difference_as_percent_of_the_mean_size": 6.1, "mean_absolute_difference_in_changes_between_members_as_percent_of_their_mean_size": 10.3}, "r²SCAN+rVV10 against rev-vdW-DF2": {"on_each_member's_sign": {"agree": 2, "disagree": 0}, "on_each_pair's_order": {"agree": 1, "disagree": 0}, "mean_difference": 0.035, "mean_absolute_difference_as_percent_of_the_mean_size": 8.9, "mean_absolute_difference_in_changes_between_members_as_percent_of_their_mean_size": 36.8}}}]}